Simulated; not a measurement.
{"material": "monolayer h-BN on Al(111)", "family": "monolayer boron nitride on conductors", "design": {"channel": "h-BN", "contact": "Al", "face": null}, "system": "monolayer h-BN on Al(111)", "channel": "h-BN", "contact": "Al", "contact_structure": "fcc", "contact_face": "(111)", "method": "One unstrained sheet on a slab of the contact, relaxed in r²SCAN+rVV10 by our DFT code, with 0.1 eV of Gaussian smearing, from a structure that the learned potential PET-MAD had chosen and relaxed. The free sheet's HSE06 band edges, with spin–orbit shifts from r²SCAN in VASP, are placed by the electrostatic potential at the sheet's innermost atoms. The values are the cells' weighted mean.", "check_against_measurements": {"summary": "Against published spectra on nine clean conductors (graphite, and faces of Cu, Ni, Pt, Ir, Rh and Ru, such as those of Fernandez et al.), the hole barriers were all too low, by 0.49 eV on average. The change from one contact to another was 0.40 eV off (root mean square), against 0.93 for predicting no change, or 0.39 against 0.52 without Ni. Rh counts at the upper of its two bands, and Ru at an upper band that was read by eye from a figure of Brugger et al. (2008). With the value that they state, the change is 1.14 eV off, against 1.44. A tenth measured contact gave no result. The other properties, the metallic compounds and the layered conductors but graphite weren't compared. These figures are from single relaxations, with no second start close to the contact.", "properties": {"hole barrier": {"bar": "missed, with an error in a change of 1.14 eV if Ru counts at its source's own value, against a bar of 0.40 and 1.44 for predicting no change, though the least resolved change rests on the 0.40 eV that its upper band gives", "least_change_taken_as_resolved": "0.4 eV"}}}, "known_limit": "A grown sheet's large moiré, with its tightly and loosely bound regions, isn't represented. Free h-BN's calculated conduction edge lies at Γ and near the vacuum level, so it is probably a diffuse state outside the sheet, which a contact would move. It was shifted rigidly all the same. The barrier to the sheet's own band at K is about 0.5 eV higher. The relaxation finds one minimum, from a learned potential's choice, though the sheet may have both a close one and a distant one.", "limits": "This is an ideal, clean and static contact to an undoped sheet, unlike a metal that is evaporated straight onto one. The free sheet's edges are moved rigidly, which leaves out the contact's screening of the gap and the mixing of their states. Barriers read from transistors can be far lower. Only pure Fe, Co and Ni have spin, and no charge density wave is looked for. The sheet can shift one thin slab's work function by up to about 0.3 eV.", "definitions": "The electron barrier is the sheet's conduction edge less the Fermi level, and the hole barrier the Fermi level less its valence edge. The spacing is between the two facing planes of atoms. The work of separation parts the two without letting either relax.", "free_sheet": {"structure": "honeycomb", "lattice_A": [2.499, 2.499], "ionisation_energy_eV": 6.576, "electron_affinity_eV": 0.955}, "values": {"electron_barrier_eV": 2.723, "hole_barrier_eV": 2.898, "work_function_of_slab_underside_eV": 4.146, "vacuum_level_change_on_adding_sheet_eV": -0.397, "rigid_work_of_separation_J_per_m2": 0.278, "spacing_between_outer_planes_A": 3.704}, "cells": [{"contact_thickness": "4 planes", "contact_strains": [0.0048, 0.0048], "area_A2": 48.69, "weight": 0.5, "values": {"electron_barrier_eV": 2.677, "hole_barrier_eV": 2.944, "work_function_of_slab_underside_eV": 4.098, "vacuum_level_change_on_adding_sheet_eV": -0.394, "rigid_work_of_separation_J_per_m2": 0.28, "spacing_between_outer_planes_A": 3.685}, "largest_force_eV_per_A": 0.019, "structure_from_learned_potential": {"cell_A": [[7.498, 0.0, 0.0], [-3.749, 6.494, 0.0], [0.0, 0.0, 24.445]], "symbols": ["B", "N", "B", "N", "B", "N", "B", "N", "B", "N", "B", "N", "B", "N", "B", "N", "B", "N", "Al", "Al", "Al", "Al", "Al", "Al", "Al", "Al", "Al", "Al", "Al", "Al", "Al", "Al", "Al", "Al", "Al", "Al", "Al", "Al", "Al", "Al", "Al", "Al", "Al", "Al", "Al", "Al"], "positions_A": [[0.536, 5.686, 17.445], [0.536, 7.13, 17.444], [-0.713, 7.852, 17.444], [-0.713, 9.297, 17.426], [-1.963, 10.017, 17.416], [-1.962, 11.459, 17.429], [3.036, 5.686, 17.433], [3.038, 7.129, 17.425], [1.787, 7.85, 17.442], [1.786, 9.294, 17.43], [0.537, 10.016, 17.434], [0.536, 11.458, 17.435], [5.534, 5.687, 17.435], [5.535, 7.129, 17.429], [4.286, 7.85, 17.416], [4.286, 9.294, 17.396], [3.035, 10.015, 17.417], [3.034, 11.457, 17.427], [-0.005, 0.005, 13.926], [2.675, 0.92, 13.936], [0.536, 2.784, 13.938], [-1.6, 4.642, 13.927], [5.352, 1.863, 13.936], [3.213, 3.705, 13.926], [1.08, 5.566, 13.938], [2.678, 5.257, 11.612], [-2.142, 6.184, 11.612], [-0.536, 1.546, 11.612], [4.82, 3.402, 11.612], [4.285, 0.618, 11.612], [2.142, 2.474, 11.612], [0.0, 4.329, 11.612], [1.607, 4.02, 9.316], [4.285, 4.948, 9.316], [5.892, 0.309, 9.316], [3.749, 2.165, 9.316], [-0.536, 5.875, 9.316], [1.071, 1.237, 9.316], [-1.071, 3.092, 9.316], [0.536, 2.783, 7.0], [3.214, 3.711, 7.0], [1.071, 5.566, 7.0], [2.678, 0.928, 7.0], [-1.607, 4.638, 7.0], [0.0, 0.0, 7.0], [5.356, 1.855, 7.0]]}, "structure_after_dft": {"cell_A": [[7.498, 0.0, 0.0], [-3.749, 6.494, 0.0], [0.0, 0.0, 24.445]], "symbols": ["B", "N", "B", "N", "B", "N", "B", "N", "B", "N", "B", "N", "B", "N", "B", "N", "B", "N", "Al", "Al", "Al", "Al", "Al", "Al", "Al", "Al", "Al", "Al", "Al", "Al", "Al", "Al", "Al", "Al", "Al", "Al", "Al", "Al", "Al", "Al", "Al", "Al", "Al", "Al", "Al", "Al"], "positions_A": [[0.54, 5.69, 17.516], [0.54, 7.132, 17.522], [-0.71, 7.854, 17.516], [-0.71, 9.297, 17.522], [-1.959, 10.019, 17.514], [-1.96, 11.462, 17.521], [3.04, 5.689, 17.52], [3.04, 7.132, 17.522], [1.79, 7.854, 17.518], [1.79, 9.297, 17.522], [0.54, 10.019, 17.52], [0.54, 11.462, 17.527], [5.539, 5.689, 17.52], [5.539, 7.133, 17.521], [4.289, 7.854, 17.514], [4.289, 9.297, 17.514], [3.039, 10.018, 17.515], [3.039, 11.461, 17.522], [-0.002, 0.001, 13.833], [2.677, 0.926, 13.834], [0.536, 2.784, 13.839], [-1.605, 4.64, 13.834], [5.356, 1.857, 13.835], [3.214, 3.708, 13.834], [1.074, 5.566, 13.833], [2.678, 5.257, 11.51], [-2.142, 6.184, 11.51], [-0.536, 1.546, 11.51], [4.82, 3.402, 11.51], [4.285, 0.618, 11.51], [2.142, 2.474, 11.51], [0.0, 4.329, 11.51], [1.607, 4.02, 9.301], [4.285, 4.948, 9.301], [5.892, 0.309, 9.301], [3.749, 2.165, 9.301], [-0.536, 5.875, 9.301], [1.071, 1.237, 9.301], [-1.071, 3.092, 9.301], [0.536, 2.783, 6.978], [3.214, 3.711, 6.978], [1.071, 5.566, 6.978], [2.678, 0.928, 6.978], [-1.607, 4.638, 6.978], [0.0, 0.0, 6.978], [5.356, 1.855, 6.978]]}}, {"contact_thickness": "5 planes", "contact_strains": [0.0048, 0.0048], "area_A2": 48.69, "weight": 0.5, "values": {"electron_barrier_eV": 2.769, "hole_barrier_eV": 2.852, "work_function_of_slab_underside_eV": 4.193, "vacuum_level_change_on_adding_sheet_eV": -0.401, "rigid_work_of_separation_J_per_m2": 0.277, "spacing_between_outer_planes_A": 3.723}, "largest_force_eV_per_A": 0.003, "structure_from_learned_potential": {"cell_A": [[7.498, 0.0, 0.0], [-3.749, 6.494, 0.0], [0.0, 0.0, 26.756]], "symbols": ["B", "N", "B", "N", "B", "N", "B", "N", "B", "N", "B", "N", "B", "N", "B", "N", "B", "N", "Al", "Al", "Al", "Al", "Al", "Al", "Al", "Al", "Al", "Al", "Al", "Al", "Al", "Al", "Al", "Al", "Al", "Al", "Al", "Al", "Al", "Al", "Al", "Al", "Al", "Al", "Al", "Al", "Al", "Al", "Al", "Al", "Al", "Al", "Al"], "positions_A": [[0.344, 0.426, 19.756], [0.343, 1.87, 19.737], [-0.906, 2.59, 19.727], [-0.906, 4.032, 19.736], [-2.157, 4.753, 19.754], [-2.156, 6.197, 19.753], [2.843, 0.424, 19.75], [2.842, 1.868, 19.738], [1.593, 2.589, 19.743], [1.593, 4.032, 19.744], [0.343, 4.753, 19.741], [0.345, 6.196, 19.733], [5.343, 0.424, 19.726], [5.342, 1.868, 19.709], [4.091, 2.589, 19.726], [4.09, 4.031, 19.736], [2.842, 4.754, 19.744], [2.843, 6.196, 19.74], [-0.004, -0.007, 16.245], [2.672, 0.934, 16.243], [0.534, 2.778, 16.233], [-1.599, 4.637, 16.245], [5.354, 1.856, 16.246], [3.218, 3.713, 16.233], [1.065, 5.572, 16.231], [2.678, 5.257, 13.92], [-2.142, 6.184, 13.92], [-0.536, 1.546, 13.92], [4.82, 3.402, 13.92], [4.285, 0.618, 13.92], [2.142, 2.474, 13.92], [0.0, 4.329, 13.92], [1.607, 4.02, 11.616], [4.285, 4.948, 11.616], [5.892, 0.309, 11.616], [3.749, 2.165, 11.616], [-0.536, 5.875, 11.616], [1.071, 1.237, 11.616], [-1.071, 3.092, 11.616], [0.536, 2.783, 9.317], [3.214, 3.711, 9.317], [1.071, 5.566, 9.317], [2.678, 0.928, 9.317], [-1.607, 4.638, 9.317], [0.0, 0.0, 9.317], [5.356, 1.855, 9.317], [-0.536, 1.546, 7.0], [2.142, 2.474, 7.0], [0.0, 4.329, 7.0], [-2.142, 6.184, 7.0], [4.82, 3.402, 7.0], [2.678, 5.257, 7.0], [4.285, 0.618, 7.0]]}, "structure_after_dft": {"cell_A": [[7.498, 0.0, 0.0], [-3.749, 6.494, 0.0], [0.0, 0.0, 26.756]], "symbols": ["B", "N", "B", "N", "B", "N", "B", "N", "B", "N", "B", "N", "B", "N", "B", "N", "B", "N", "Al", "Al", "Al", "Al", "Al", "Al", "Al", "Al", "Al", "Al", "Al", "Al", "Al", "Al", "Al", "Al", "Al", "Al", "Al", "Al", "Al", "Al", "Al", "Al", "Al", "Al", "Al", "Al", "Al", "Al", "Al", "Al", "Al", "Al", "Al"], "positions_A": [[0.35, 0.427, 19.836], [0.349, 1.87, 19.839], [-0.9, 2.592, 19.832], [-0.901, 4.035, 19.839], [-2.15, 4.756, 19.836], [-2.15, 6.199, 19.842], [2.849, 0.426, 19.836], [2.849, 1.869, 19.839], [1.599, 2.591, 19.837], [1.599, 4.034, 19.844], [0.349, 4.756, 19.838], [0.35, 6.199, 19.839], [5.348, 0.426, 19.832], [5.348, 1.87, 19.83], [4.098, 2.591, 19.832], [4.098, 4.034, 19.839], [2.849, 4.756, 19.838], [2.849, 6.199, 19.839], [-0.002, -0.002, 16.114], [2.677, 0.93, 16.114], [0.536, 2.781, 16.113], [-1.604, 4.638, 16.114], [5.356, 1.855, 16.118], [3.215, 3.712, 16.113], [1.069, 5.567, 16.113], [2.678, 5.257, 13.829], [-2.142, 6.184, 13.829], [-0.536, 1.546, 13.829], [4.82, 3.402, 13.829], [4.285, 0.618, 13.829], [2.142, 2.474, 13.829], [0.0, 4.329, 13.829], [1.607, 4.02, 11.563], [4.285, 4.948, 11.563], [5.892, 0.309, 11.563], [3.749, 2.165, 11.563], [-0.536, 5.875, 11.563], [1.071, 1.237, 11.563], [-1.071, 3.092, 11.563], [0.536, 2.783, 9.296], [3.214, 3.711, 9.296], [1.071, 5.566, 9.296], [2.678, 0.928, 9.296], [-1.607, 4.638, 9.296], [0.0, 0.0, 9.296], [5.356, 1.855, 9.296], [-0.536, 1.546, 7.01], [2.142, 2.474, 7.01], [0.0, 4.329, 7.01], [-2.142, 6.184, 7.01], [4.82, 3.402, 7.01], [2.678, 5.257, 7.01], [4.285, 0.618, 7.01]]}}], "run_times": ["starting structure from the learned potential PET-MAD, 2 runs (46 to 53 atoms): 42 to 43 s each on 16 vCPUs (AMD EPYC).", "r²SCAN+rVV10 relaxation in our DFT code, 2 runs (46 to 53 atoms): 52 to 218 s each on 16 vCPUs (AMD EPYC).", "r²SCAN+rVV10 single point in our DFT code, 2 runs (46 to 53 atoms): 36 to 87 s each on 16 vCPUs (AMD EPYC).", "r²SCAN+rVV10 single points on the whole and its two parts in our DFT code, 2 runs (46 to 53 atoms): 34 to 40 s each on 16 vCPUs (AMD EPYC)."]}